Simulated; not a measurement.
{"formula": "Sr2AgGa4Sn3", "space_group": "P-4m2", "property": "optical response and colour of a metal", "method": {"name": "r²SCAN", "program": "dft", "known_error": "In our tests on 21 metals, its reflectance near 633 nm missed the measured one by 4 percentage points in the median, but by 19 to 28 in copper, TiN and AuAl₂, and in an earlier test by 38 in VN."}, "notes": ["The spectrum is that of independent particles, without local fields or spin–orbit coupling. The free electrons' damping isn't calculated, but taken as 0.1 eV. The transitions between bands are smeared by 0.1 eV, and their lifetimes, which would smooth peaks and dips, are left out.", "A reflectance is a flat surface's at normal incidence, and the colour is that of its mirror reflection in daylight. They and ε are means over polarisations. The film is free-standing and has that mean ε, and the sunlight is AM1.5G. The sphere is far smaller than the wavelength, and a value for a range is a mean over photon energy. The dip is the lowest clear local minimum from 390 to 750 nm, and its place is only rough.", "The lowest plasmon is taken as the first energy at which ε₁ rises through zero with an ε₂ under 2, or under 5 if that zero is sharp. The strongest peak of energy loss can lie far higher. Over 8 eV ε₁ often grazes zero, so the plasmon can be many eV wide, and another zero could have counted. Its energy hasn't been tested against measurement.", "The remaining notes are on the crystal's structure and ground state.", "r²SCAN puts grey tin, the reference for Sn, about 0.1 eV per atom too far below white tin, the metal (against the real difference in Mehl et al., arXiv:2010.07168). So a metal's formation energy can be about 0.1 eV too high for each Sn atom, as our fit to measured intermetallics also finds, with a wide scatter. That changes its energy above the hull only where elemental Sn is a competing phase."], "values": {"unscreened_plasma_energy_of_free_electrons_eV": 4.03, "least_unscreened_plasma_energy_over_polarisations_eV": 1.31, "polarisation_of_plasmon_and_onset": "across c", "lowest_plasmon_eV": 12.26, "interband_onset_eV": null, "reflectance_percent": {"450 nm": 57, "550 nm": 57, "633 nm": 60, "650 nm": 61}, "permittivity_at_633_nm": {"ε1": -4.1, "ε2": 23}, "dip_in_reflectance": {"wavelength_nm": 490, "reflectance_percent": 56}, "interband_ε2": {"0.5 eV": 74, "0.75 eV": 30, "1 eV": 26, "1.25 eV": 26, "1.5 eV": 35, "2 eV": 22, "3 eV": 18, "5 eV": 5.0}, "plasmonic_quality_−ε1/ε2_at_633_nm": 0.18, "colour_CIELAB": {"L*": 81, "a*": 2, "b*": 1, "C*": 2}, "sunlight_absorbed_by_an_opaque_piece_percent": 38, "daylight_through_a_10_nm_film_percent": 21, "width_of_hyperbolic_range_eV": 0.21, "absorption_of_a_small_sphere_in_water_um2_per_um3": {"400 to 700 nm": 13, "700 to 1350 nm": 4.3}, "mean_interband_ε2_from_800_to_2500_nm": 33}, "structure": {"cell": {"a": 4.79, "c": 10.902}, "sites": [["Sr", "2g", 0, 0.5, 0.2443], ["Ag", "1a", 0, 0, 0], ["Ga", "1c", 0.5, 0.5, 0.5], ["Ga", "1d", 0, 0, 0.5], ["Ga", "2g", 0, 0.5, 0.8753], ["Sn", "1b", 0.5, 0.5, 0], ["Sn", "2g", 0, 0.5, 0.6294]], "relaxed_in": "r²SCAN", "starting_structure": "a calculated one from the Alexandria database"}, "ground_state": {"method": "r²SCAN", "program": "dft", "energy_above_hull_meV_per_atom": 90, "magnetic_order": "none"}, "notes_on_the_results": {"notes": ["The free electrons' plasma energy is 4.03 eV (4.8 across c and 1.3 along c). The plasmon is given for light polarised across c, where the crystal conducts best. With the transitions between bands, the lowest plasmon lies at 12.26 eV, where that polarisation's ε₁ rises through zero and ε₂, with the free electrons' part, is 0.27.", "Up to 8 eV, the mean ε₂ of the transitions between bands has a local peak of 35 at 1.5 eV. For light polarised across c, the ε₂ of the transitions between bands is already over 1 at 0.3 eV, the lowest energy that is looked at, so no onset is given. A clear window, in which it stays under 1 just above the plasmon, is looked for only where the plasmon lies under 5 eV.", "At 633 nm, by axis, ε is −6.4 + 21i across c and 0.50 + 26i along c. Depending on the polarisation, it reflects 61% across c and 58% along c, a contrast of 4 points by the unrounded values.", "The absorption of a small sphere of it in water has no strong, clear peak between 0.5 and 5 eV, but rises to 98 μm² per μm³ by 5 eV. The sphere's plasmon needs ε₁ near −3.5 and a small ε₂.", "From 0.71 eV to 0.92 eV the crystal is hyperbolic: ε₁ is negative for one polarisation and positive for another, and in both larger in size than ε₂. The loss matters least at 0.79 eV, where ε is −46 + 36i across c and 29 + 22i along c. Its lower end is set by the positive ε₁, and just beyond it ε is 24 + 24i along c. Its upper end is set by the negative ε₁, and just beyond it ε is −27 + 28i across c."]}, "run_times": {"this_property": ["r²SCAN single point with independent-particle optics (10 atoms, 256 k-points, 128-point k-mesh for the optics, 148 bands, k·p interpolation between the k-points): 1.8 min on 4 vCPUs (AMD EPYC)."]}}